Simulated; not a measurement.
{"formula": "MgRh4Zn2Ga", "space_group": "P4/mmm", "property": "electric field gradients and quadrupole couplings", "method": {"name": "r²SCAN", "program": "dft", "known_error": "In our tests on 74 crystals, 83 quadrupole couplings of various elements lay typically 10% from the measured ones, and within 25% four times in five, though small ones can be far off."}, "notes": ["The gradients are for atoms at rest. Vzz is the tensor's principal value of largest size. A coupling is the size of eQVzz/h, for the isotope's tabulated quadrupole moment Q (Stone, IAEA, INDC(NDS)-0833, 2021). A site's number counts its element's sites in the structure's order."], "caution": "Some of these results are doubtful; see the notes after them.", "values": {"sites": {"Mg": {"Vzz_1e21_V_per_m2": 0.03}, "Rh": {"Vzz_1e21_V_per_m2": 0.73, "asymmetry": 0.89}, "Zn1": {"Vzz_1e21_V_per_m2": -0.99, "asymmetry": 0.0, "isotope": "67Zn", "quadrupole_coupling_size_MHz": 2.93, "highest_NQR_line_MHz": 0.88}, "Zn2": {"Vzz_1e21_V_per_m2": 1.44, "asymmetry": 0.0, "isotope": "67Zn", "quadrupole_coupling_size_MHz": 4.25, "highest_NQR_line_MHz": 1.27}, "Ga": {"Vzz_1e21_V_per_m2": 0.37, "asymmetry": 0.0, "Vzz_axis": "along c", "isotope": "69Ga", "quadrupole_coupling_size_MHz": 1.54, "highest_NQR_line_MHz": 0.769}}}, "structure": {"cell": {"a": 4.25, "c": 6.038}, "sites": [["Mg", "1a", 0, 0, 0], ["Rh", "4i", 0, 0.5, 0.2584], ["Zn", "1b", 0, 0, 0.5], ["Zn", "1c", 0.5, 0.5, 0], ["Ga", "1d", 0.5, 0.5, 0.5]], "relaxed_in": "r²SCAN", "starting_structure": "a calculated one from the Open Quantum Materials Database"}, "ground_state": {"method": "r²SCAN", "program": "dft", "energy_above_hull_meV_per_atom": 3, "magnetic_order": "none"}, "notes_on_the_results": {"notes": ["By Löwdin's projections, Ga's p orbital along the axis of Vzz holds 0.84 electrons, and the two across it 0.84 each on average. These counts move charge from anions to cations, so they compare only between sites with like neighbours, and to about 0.03 electron. In our tests an imbalance of under 0.2 electron followed the gradient poorly.", "At Mg, Rh, Zn1 and Zn2, a coarser mesh of k-points may change the gradient by up to a quarter, or by 0.04 × 10²¹ V/m² where it is small.", "At Mg the asymmetry comes out as 0.00, and 25Mg's coupling and highest NQR line as 0.122 and 0.037 MHz. Only Vzz is given as a value, and it shows only that the gradient is near zero, since in a metal so small a one may be mostly the k-mesh's noise.", "Where the asymmetry is near 1, Vzz's sign and axis say little."]}, "run_times": {"this_property": ["r²SCAN single point with electric field gradients (8 atoms, 3,528 k-points): 15 s on 16 vCPUs (AMD EPYC).", "r²SCAN single point with electric field gradients (8 atoms, 1,694 k-points): 29 s on 4 vCPUs (AMD EPYC).", "r²SCAN single point (8 atoms, 768 k-points): 23 s on 4 vCPUs (AMD EPYC).", "Together these used 7.5 vCPU-minutes."]}}